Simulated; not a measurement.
{"formula": "AlN", "space_group": "F-43m", "property": "the electronic and static permittivities, Born charges and optical vibrations at Γ", "method": {"name": "the dielectric response, starting from the crystal as relaxed in PBE+D3", "program": "our DFT code", "run_in": "PBE+D3", "as_run": ["Our DFT code calculated the response to a field and the vibrations at Γ by perturbation theory in PBE+D3, for the relaxed crystal."], "by_quantity": ["birefringence: PBE+D3, of the electrons alone, at long wavelengths; in size", "refractive index: PBE+D3, of the electrons alone, at long wavelengths"], "in_general": "Perturbation theory gives the electronic permittivity and, except in most magnets, the Born charges. Where it can't take the ground state's functional, another stands in. Harmonic vibrations give the ions' part. Against measurements, r²SCAN's electronic permittivity was typically 5% off (HSE06's 2%), at worst 31% high or 66% low, and the top frequency 3%. Across 120 crystals, r²SCAN's static permittivity was typically 4% off below 20, and 21% above. Our DFT code gives the electrons' response and force constants. A repeat uses VASP. Our own scripts take slopes where runs give only forces or Berry phases, impose symmetry and sum rules, find the modes, and apply Gonze and Lee's formulas."}, "notes": ["Our DFT code calculated the response to a field and the vibrations at Γ by perturbation theory in PBE+D3, for the relaxed crystal."], "structure": {"cell": {"a": 4.372}, "sites": [["Al", "4a", 0, 0, 0], ["N", "4c", 0.25, 0.25, 0.25]], "relaxed_in": "PBE+D3", "starting_structure": "a calculated one from the Materials Cloud three-dimensional crystals database, as copied in the data set Massive Atomic Diversity"}, "values": {"electronic_permittivity": 4.58, "static_permittivity": 8.5, "refractive_index": 2.141, "birefringence": 0, "lowest_optical_vibration_at_Γ_in_cm⁻¹": 654, "highest_vibration_at_Γ_without_the_longitudinal_shift_in_cm⁻¹": 654, "highest_vibration_at_Γ_with_the_longitudinal_shift_in_cm⁻¹": 889}, "notes_on_the_results": {"notes": ["Electronic permittivity ε∞, with the ions held: 4.58. Well below the gap and above the vibrations, the mean gives a refractive index of 2.141.", "Born charges in e, as means over directions: Al +2.55, N −2.55.", "Static permittivity, with the ions free and the cell held: 8.45. The ions' part comes from the vibration at 654 cm⁻¹, whose kinetic energy is 66% N and 34% Al.", "Optical vibrations at Γ, without the longitudinal shift, in cm⁻¹: 654* (×3). Those marked * are infrared-active. With the field that a long polar wave brings, the highest frequency in any direction is 889 cm⁻¹."]}, "run_times": {"this_calculation": ["Our DFT code, PBE+D3 DFPT Γ-point phonons, permittivity and Born charges with their ground state (2 atoms, 432 k-points, 576-point k-mesh for the field's response in a reduced basis): 11 s on 4 vCPUs (AMD EPYC)."]}}